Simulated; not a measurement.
{"step": "WO2Cl2* → WOCl2* + O*", "face": "tetragonal WSi₂(112)", "about": "Part of a network of reactions for the thermal atomic layer deposition of WSi2 on itself. The slab was cut from the crystal at rev-vdW-DF2's lattice (a = 3.226, c = 7.858 Å), and is 8.4 Å thick, with its lowest 57% of atoms held and Si outermost. In rev-vdW-DF2 it had the lowest surface energy of 19 endings of 9 low-index faces that aren't polar, each in its smallest cell, at chemical potentials midway between those of the film's equilibria with its two neighbouring solids. In rev-vdW-DF2's tests of this slab with Cl, CO and an adatom, a finer k-mesh than the energies' moved an energy of adsorption by up to 0.005 eV (0.3%), a wider cell (where the site was the same) by 0.04 eV (2.4%), and more held layers by 0.09 eV (5.5%), where the percentages are of those energies' mean size. Its outer atoms shift off their symmetric places, in patterns that lie within 0.02 eV a cell of one another. The film is taken to be this form of the crystal, though it may grow in another, or be amorphous.", "method": "Plane-wave PAW DFT in our DFT code. rev-vdW-DF2 made the structures and vibrations, from starts that learned potentials proposed, and r²SCAN+rVV10, optB88-vdW and RPBE are single points on those structures. optB88-vdW is close kin to rev-vdW-DF2, so their agreement shows little, and RPBE has no dispersion, so it binds large fragments too weakly. A star marks what is adsorbed. Each fragment is alone in its cell on a clean face, where a film that grows is crowded and rough. Energies are electronic, with no zero-point energy unless they say so. The slab is W24Si60, with its lowest 48 atoms held, in a cell of 1.24 nm² by 25 Å, with a dipole correction. Its k-mesh is 2×2 shifted for structures and 3×3 for energies, which are extrapolated from a Gaussian smearing of 0.2 eV. Each energy had a search for lower electronic states. rev-vdW-DF2's also tested for a magnet, and the other methods have spin only where it found one. Wavenumbers are with the slab held still, so by the reduced mass the stretch of a bond to one of its atoms is too low, by up to about half where that atom is much the lighter. Reactants and products are each at their lowest found, and apart, from runs that aren't among those timed here. For a metal complex that any cycle doses, a whole silane, H2, O2, O3 and N2O, that is only among the forms in which it lands from the gas. Free molecules and solids were relaxed in rev-vdW-DF2 too, in cells and meshes of their own, and each method has one cutoff for them and the slab. Atoms count as bonded within 1.22 times the sum of their covalent radii plus 0.1 Å, and hollows of different stacking aren't told apart.", "search": "The learned potential PET-MAD began 18 scans and 40 guesses with the bonds half made, and refined the lowest, which it also tried at 24 other places. Another learned potential climbed from 32 copies of the lowest tops. DFT tried 3 of the lowest paths, and a lower one may exist. Moves between sites and conformers are taken to be faster than the step. One calculator jumped between all these structures, which is the likely cause of any warning on its trajectory's energy.", "known_errors": ["Against 15 barriers of small molecules on Ru, Rh, Ir and NiAl, derived from measurements (three are those of functionals that match molecular beams, one of them RPBE), the mean absolute error was 0.41 eV (46% of the mean size) in rev-vdW-DF2, 0.50 (55%) in r²SCAN+rVV10, 0.35 (39%) in optB88-vdW and 0.16 (18%) in RPBE. On average rev-vdW-DF2 put the 7 from the gas 0.56 eV (77%) too low, the 5 splittings on the surface 0.29 eV (31%) too low and the 3 recombinations 0.28 eV (22%) too high. In rev-vdW-DF2, 29 differences between them of over 0.2 eV (0.87 on average) were 58% off, and 86% had the right sign. So rev-vdW-DF2 missed our pass mark (0.2 eV and 25%, with differences under 50% off and 85% right in sign). RPBE met it. Trends between faces are barely tested. No measured case had a halogen, a precursor or a large ligand, or was on Mo or a silicide.", "In all 26 whole reactions that were checked against tabulated enthalpies (of metal halides, carbonyls and RuO₄), all four methods put the way from the gaseous precursor to the film too far uphill, by a mean 1.6 to 1.9 eV a molecule (47% to 57% of the mean size). Their spread doesn't show this error, and how it's shared among the steps is unknown.", "A random 162 steps were searched again on PET-MAD alone, about three times as hard and from another seed. In rev-vdW-DF2 its top was over 0.1 eV lower (about 14% of a typical barrier) in 24, and that much higher in 11. Only 10 of the lower ones were converged saddles that lead to the products, and those were at most 0.5 eV lower.", "As a test of the program alone, VASP made r²SCAN+rVV10 single points on the same structures for 1099 steps of smaller fragments without spin. Its barriers differed from our DFT code's by a mean 0.004 eV (0.6% of their mean size), and by at most 0.03."], "outcome": "The top is a saddle that was converged on DFT's forces, with a negative curvature along its mode. DFT relaxations from its two sides gave the structures before and after it. Those could stop at 0.05 eV/Å, so either may be a shelf and no true minimum.", "top_above_the_reactants_eV": {"rev-vdW-DF2": 1.09, "r²SCAN+rVV10": 1.17, "optB88-vdW": 1.03, "RPBE": 1.17, "range": "0.14 eV, 13% of their mean size (0.14 eV without RPBE)"}, "top_above_the_free_molecule_eV": {"rev-vdW-DF2": -1.85, "r²SCAN+rVV10": -2.16, "optB88-vdW": -1.95, "RPBE": -0.28, "range": "1.88 eV, 121% of their mean size (0.31 eV without RPBE)", "signs": "agree"}, "reaction_energy_eV": {"rev-vdW-DF2": 0.21, "r²SCAN+rVV10": -0.05, "optB88-vdW": 0.29, "RPBE": 0.36, "range": "0.41 eV, 180% of their mean size (0.34 eV without RPBE)", "signs": "differ"}, "rates": {"about": "By transition-state theory, at kT/h over the highest in free energy of the top and the two sides, with no tunnelling, diffusion or count of equivalent paths. Where two fragments meet, a constant is per site, and is to be multiplied by both coverages. The adsorbate's atoms vibrate harmonically on a rigid slab, with imaginary modes and those under 50 cm⁻¹ raised to that, which understates the entropy of what is loosely bound.", "°C": [200, 300, 400], "forward": {"rev-vdW-DF2_zero_point_change_to_the_top_eV": -0.02, "rev-vdW-DF2_prefactor_over_the_top_at_300_°C_per_s": "5.4e+12", "log10_rate_constant_per_s": {"rev-vdW-DF2": [1.3, 3.3, 4.8], "r²SCAN+rVV10": [0.5, 2.7, 4.2], "optB88-vdW": [2.0, 3.9, 5.2], "RPBE": [0.4, 2.6, 4.1], "range": [1.6, 1.3, 1.1], "range_without_RPBE": [1.5, 1.2, 1.0]}}, "backward": {"rev-vdW-DF2_zero_point_change_to_the_top_eV": 0.0, "rev-vdW-DF2_prefactor_over_the_top_at_300_°C_per_s": "5.4e+12", "log10_rate_constant_per_s": {"rev-vdW-DF2": [3.4, 5.0, 6.2], "r²SCAN+rVV10": [-0.2, 2.1, 3.7], "optB88-vdW": [4.9, 6.3, 7.2], "RPBE": [4.0, 5.6, 6.6], "range": [5.1, 4.2, 3.5], "range_without_RPBE": [5.1, 4.2, 3.5]}}, "from_the_gas": {"about": "Of an ideal gas that is trapped at every collision, and then either leaves or takes this step, on 15 sites a nm².", "collisions_per_site_and_s_at_10_Pa": [4800.0, 4300.0, 4000.0], "log10_chance_per_collision": {"rev-vdW-DF2": [0.0, 0.0, 0.0], "r²SCAN+rVV10": [0.0, 0.0, 0.0], "optB88-vdW": [0.0, 0.0, 0.0], "RPBE": [-3.1, -3.4, -3.6], "range": [3.1, 3.4, 3.6], "range_without_RPBE": [0.0, 0.0, 0.0]}}}, "in_rev-vdW-DF2": {"apart": {"WO2Cl2*": "W to 3 Si and 1 W; O to 1 Si (×2)", "WOCl2*": "W to 4 Si and 2 W; Cl to 1 Si; O to 1 Si and 1 W", "O*": "O to 2 Si"}, "along_the_path": {"before": {"eV_against_the_top_on_the_structures_mesh": -0.21, "parting_W1–O5_Å": 2.41, "bonded": "W to 3 Si and 1 W; O to 1 Si; O to 2 Si"}, "top": {"eV_against_the_top_on_the_structures_mesh": 0.0, "parting_W1–O5_Å": 3.08, "bonded": "W to 4 Si and 1 W; O to 1 Si; O to 2 Si"}, "after": {"eV_against_the_top_on_the_structures_mesh": -0.49, "parting_W1–O5_Å": 3.59, "bonded": "W to 3 Si and 1 W; O to 1 Si; O to 3 Si"}}, "at_the_top": {"bonds_to_the_slab_Å": {"W1–W(s)": [2.53], "W1–Si(s)": [2.63, 2.71, 3.08, 3.09], "O4–Si(s)": [1.68], "O5–Si(s)": [1.69, 1.75]}, "own_bonds_Å": {"W1–Cl2": 2.27, "W1–Cl3": 2.34, "W1–O4": 1.97}, "bader_charge_e": -2.47, "bader_charges_e": {"W1": 1.41, "Cl2": -0.47, "Cl3": -0.5, "O4": -1.29, "O5": -1.62}, "work_function_eV": {"clean": 4.63, "with_it": 5.03}, "d_band_centre_of_the_bonded_atoms_when_clean_eV": -0.31, "largest_move_of_a_slab_atom_Å": 0.72, "wavenumbers_cm-1": "55i 60 65 82 94 127 156 183 216 318 366 485 507 596 623", "structure_Å": "W1 0.00 0.00 1.35; Cl2 1.20 -1.59 2.43; Cl3 -0.83 1.79 2.61; O4 -1.75 -0.83 1.67; O5 2.95 0.07 0.46; W(s) -0.09 -0.15 -1.17; Si(s) 2.22 -1.15 -0.45; Si(s) -0.96 2.30 -0.48; Si(s) 1.94 1.50 0.39; Si(s) -2.00 -1.32 0.08"}}, "doubts": ["Some of these results are doubtful; see the notes after them."], "notes_on_the_results": {"doubts": ["O* moves distant atoms of the slab by up to 0.49 Å, so its energy may include a change of the face itself.", "On PET-MAD the molecule broke as it landed in 13 of 112 tries, so it probably also has a faster way to split than this one."]}, "run_times": ["a search for a fragment's poses with the learned potential PET-MAD (89 atoms): 1,208 s on 16 vCPUs (AMD EPYC).", "a search for a step's saddles with the learned potential PET-MAD (89 atoms): 738 s on 16 vCPUs (AMD EPYC).", "rev-vdW-DF2 search for a saddle and its ends in our DFT code, with the learned potential PET-MAD choosing the steps, 2 runs (89 atoms): 576 to 722 s each on 16 vCPUs (AMD EPYC).", "rev-vdW-DF2 relaxation of a slab in our DFT code (84 atoms): 26 s on 16 vCPUs (AMD EPYC).", "rev-vdW-DF2 single point on a slab in our DFT code, with a search for lower electronic states, 3 runs (84 to 89 atoms): 16 to 239 s each on 16 vCPUs (AMD EPYC).", "r²SCAN+rVV10 single point on a slab in our DFT code, with a search for lower electronic states, 2 runs (84 to 89 atoms): 82 to 161 s each on 16 vCPUs (AMD EPYC).", "optB88-vdW single point on a slab in our DFT code, with a search for lower electronic states, 2 runs (84 to 89 atoms): 29 to 57 s each on 16 vCPUs (AMD EPYC).", "RPBE single point on a slab in our DFT code, with a search for lower electronic states, 2 runs (84 to 89 atoms): 19 to 51 s each on 16 vCPUs (AMD EPYC).", "searches for saddles and their ends with a learned potential, and not DFT (89 atoms): 25 s on one shared H100.", "rev-vdW-DF2 force constants of an adsorbate by finite differences in our DFT code (89 atoms): 424 s on 16 vCPUs (AMD EPYC)."]}